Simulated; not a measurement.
{"formula": "NaLa(SeO4)2", "space_group": "P-1", "property": "relaxed structure and formation energy", "method": {"name": "r²SCAN", "program": "dft", "known_error": "On oxides and halides in our tests, it missed measured formation enthalpies by 0.07 eV per atom and volumes by 1% on average. Its competing phases and elements may have used any of our builds. Put on one zero, their energies agreed within 0.13 meV per atom in nine of ten, but about one magnetic run in fifty ended in another state."}, "notes": ["A learned potential took the relaxation's first steps, and DFT finished it. No distortion of lower symmetry was looked for, except any that an order of spins or orbitals brings, so the crystal may be unstable against one.", "The hull is built from a list of measured and predicted phases of these elements, in the same method. Most of those were relaxed by a learned potential and then loosely by DFT, which in a few left the potential's cell as it was.", "A label such as Se1 counts that element's sites, in the structure's order.", "The formation energy is relative to bcc Na, double hcp La, trigonal Se and O₂ molecules.", "The gap in r²SCAN is typically 20 to 30% too narrow, by our tests."], "values": {"formation_energy_eV_per_atom": -1.687, "energy_above_hull_meV_per_atom": 6, "cohesive_energy_eV_per_atom": 4.42, "band_gap_eV": 4.56, "gap_is_direct": false, "least_direct_gap_eV": 4.63, "density_g_per_cm3": 4.25, "volume_Å3_per_atom": 14.57, "magnetic_order": "none", "dimensions_of_bonding": 3, "is_polar": false, "nearest_neighbours_Å": {"Se–O": 1.64, "La–O": 2.41, "Na–O": 2.42}, "neighbours": {"Na": "7 O (5 at 2.42 to 2.55 and 2 at 2.86 to 2.87 Å) [1 more O at 3.27 Å]", "La": "9 O at 2.41 to 2.83 Å", "Se1 and Se2": "4 O at 1.64 to 1.66 Å [SeO₄ tetrahedron, angles 103 to 116°]", "O1, O2, O3 and O5": "1 Se at 1.64 to 1.65 Å, 1 Na at 2.42 to 2.55 Å and 1 La at 2.56 to 2.83 Å", "O4 and O8": "1 Se at 1.64 Å, 1 La at 2.41 to 2.54 Å and 1 Na at 2.86 to 2.87 Å", "O6": "1 Se at 1.66 Å and 2 La at 2.58 and 2.66 Å", "O7": "1 Se at 1.65 Å, 1 La at 2.46 Å and 1 Na at 2.54 Å"}, "lowest_mixture_of_other_formulas": [{"formula": "La2(SeO4)3", "space_group": "C2/c", "share_of_atoms": 0.708, "formation_energy_eV_per_atom": -1.741, "structure_is_by_analogy": true}, {"formula": "Na2SeO4", "space_group": "Fddd", "share_of_atoms": 0.292, "formation_energy_eV_per_atom": -1.49, "structure_is_from": "the Materials Project"}], "energy_above_that_mixture_meV_per_atom": -19}, "structure": {"cell": {"a": 6.675, "b": 7.19, "c": 7.44, "alpha": 81.03, "beta": 82.52, "gamma": 89.58}, "sites": [["Na", "2i", 0.0709, 0.1912, 0.2159], ["La", "2i", 0.3562, 0.6945, 0.3012], ["Se", "2i", 0.1331, 0.3146, 0.7176], ["Se", "2i", 0.4275, 0.7858, 0.7886], ["O", "2i", 0.0042, 0.8536, 0.3362], ["O", "2i", 0.0308, 0.5154, 0.2617], ["O", "2i", 0.2518, 0.2457, 0.8949], ["O", "2i", 0.2735, 0.7977, 0.9777], ["O", "2i", 0.2882, 0.7882, 0.6216], ["O", "2i", 0.3198, 0.3847, 0.5501], ["O", "2i", 0.4093, 0.0373, 0.2576], ["O", "2i", 0.4387, 0.4054, 0.1827]], "relaxed_in": "r²SCAN", "before_relaxation": {"source": "a guess, made by putting other elements into another crystal's structure, and relaxing or resizing it with learned potentials", "space_group": "P-1", "cell": {"a": 6.678, "b": 7.198, "c": 7.435, "alpha": 80.84, "beta": 82.86, "gamma": 89.84}, "sites": [["Na", "2i", 0.0685, 0.1945, 0.2108], ["La", "2i", 0.3563, 0.6953, 0.3008], ["Se", "2i", 0.1336, 0.3127, 0.7152], ["Se", "2i", 0.4299, 0.7839, 0.7883], ["O", "2i", 0.0052, 0.8576, 0.3337], ["O", "2i", 0.0293, 0.5169, 0.2665], ["O", "2i", 0.2527, 0.2468, 0.8939], ["O", "2i", 0.2752, 0.7984, 0.9761], ["O", "2i", 0.2896, 0.7836, 0.6215], ["O", "2i", 0.3197, 0.3808, 0.5468], ["O", "2i", 0.4066, 0.0391, 0.2594], ["O", "2i", 0.4374, 0.4073, 0.179]]}}, "notes_on_the_results": {"notes": ["Through its 7 O, Na shares edges with 2 La and 2 Se, and corners with 3 La and 3 Se. Through its 9 O, La shares edges with 2 Na, 1 La and 2 Se, and corners with 3 Na and 5 Se. Through its 4 O, Se1 shares edges with 2 La, and corners with 3 Na and 1 La. Through its 4 O, Se2 shares edges with 2 Na, and corners with 4 La.", "The crystal lies 6 meV per atom above another structure of this formula, one built by analogy with a form of NaLaS₂O₈, in space group P-1 too but with its atoms arranged differently. That structure has a formation energy of −1.693 eV per atom and 13.7 Å³ per atom, and is listed with 24 atoms in its primitive cell. On its own mesh of k-points, that structure's gap is 4.6 eV in r²SCAN.", "The relaxed crystal is itself among the listed phases, one built by analogy with a form of NaPrSe₂O₈.", "No moments survive from a start with parallel spins.", "The band gap is indirect, from the zone-boundary point k = (0.5, −0.5, 0) to Γ. The least direct gap lies at Γ. Here k is in the reciprocal axes of the conventional cell."]}, "run_times": {"relaxation_and_ground_state": ["The learned potential PET-MAD, first guess at the structure, which DFT may not use (24 atoms): 19 s on 4 vCPUs (AMD EPYC).", "r²SCAN single point, 2 runs (24 atoms): 14 s (36 k-points, spin-polarised) and 44 s (120 k-points) on 16 vCPUs (Intel Xeon).", "r²SCAN relaxation (24 atoms, 36 k-points, 7 steps): 20 s on 16 vCPUs (Intel Xeon).", "r²SCAN single point with band energies, 3 runs (24 atoms, 36 k-points): from 7 s (bands at 29 k-points) to 26 s (bands at 131 k-points) on 16 vCPUs, summing to 44 s.", "Together these used 34 vCPU-minutes."]}}